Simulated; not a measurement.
{"formula": "Pd4PtAu4", "space_group": "I4/mmm", "property": "plasma frequency and Fermi velocity", "method": {"name": "r²SCAN", "program": "The DFT code and BoltzTraP2 26.3.1", "known_error": "In our tests on 28 metals, its plasma frequencies missed the measured ones by 13% in the median and were mostly too high, most of all in the magnets Fe and FeSn, at 1.7 and 2.6 times the measured."}, "notes": ["BoltzTraP2 interpolated the bands from 2418 irreducible k-points. The sums over the Fermi surface are at 300 K, without spin–orbit coupling. The plasma frequency is Drude's, unscreened. All electrons are taken to have one mean free path λ, which isn't calculated. Correlations that make electrons heavier are left out."], "structure": {"cell": {"a": 8.547, "c": 3.958}, "sites": [["Pd", "8h", 0.3352, 0.3352, 0], ["Pt", "2a", 0, 0, 0], ["Au", "8i", 0.3289, 0, 0]], "relaxed_in": "r²SCAN", "starting_structure": "a calculated one from the Alexandria database"}, "values": {"plasma_frequency_eV": 5.9, "rms_fermi_velocity_1e5_m_per_s": 6.34, "resistivity_times_mean_free_path_1e-16_ohm_m2": 10.0, "lowest_plasma_frequency_eV": 5.74, "highest_plasma_frequency_eV": 6.22, "resistivity_times_mean_free_path_along_best_axis_1e-16_ohm_m2": 8.65, "resistivity_times_mean_free_path_along_worst_axis_1e-16_ohm_m2": 10.8}, "ground_state": {"method": "r²SCAN", "program": "dft", "energy_above_hull_meV_per_atom": 34, "magnetic_order": "none"}, "notes_on_the_results": {"notes": ["The plasma frequency is 5.74 eV in the ab plane and 6.22 along c, with a root mean square of 5.90. On their own k-mesh, these sums have 0.53 states per eV and atom at the Fermi level.", "The resistivity times λ is 10.8 × 10⁻¹⁶ Ω m² in the ab plane and 8.65 along c, with a harmonic mean of 10.0."]}, "run_times": {"this_property": ["r²SCAN single point with band energies (9 atoms, 320 k-points, bands at 78 k-points): 19 s on 4 vCPUs (AMD EPYC).", "r²SCAN single point with band energies, 10 runs (9 atoms, 320 k-points): from 11 s (bands at 150 k-points) to 22 s (bands at 806 k-points) on 16 vCPUs (AMD EPYC), summing to 2.9 min.", "BoltzTraP2, band interpolation and Boltzmann transport, 5 runs (9 atoms, 8 bands): from 14 s (78 irreducible k-points) to 63 s (2,418 irreducible k-points) on 4 vCPUs (AMD EPYC), summing to 2.1 min.", "Together these used 56 vCPU-minutes."]}}